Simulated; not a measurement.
{"formula": "Y2O2Te", "space_group": "Fddd", "property": "band gap", "method": {"name": "HSE06, without phonons or spin–orbit coupling, but for the values that name the coupling", "program": "dft", "known_error": "In our tests on 150 semiconductors to which it gave 1 to 4 eV, HSE06 missed the measured gap by 0.3 eV on average, and was up to about 1 eV too narrow in ionic ones."}, "notes": ["The change that spin–orbit coupling makes to the gap is from HSE06 made self-consistent with it.", "In our tests on 16 gaps under 4 eV, HSE06 with the coupling was 0.2 eV narrower than measured on average, and it can be 1 eV narrower in an ionic crystal."], "caution": "The crystal's structure or ground state is in some doubt; see the notes after the results.", "structure": {"origin_choice": 2, "cell": {"a": 7.129, "b": 10.046, "c": 10.552}, "sites": [["Y", "16f", 0.125, 0.4454, 0.125], ["O", "16g", 0.125, 0.125, 0.4929], ["Te", "8a", 0.125, 0.125, 0.125]], "relaxed_in": "r²SCAN", "starting_structure": "a calculated one from the Alexandria database"}, "values": {"band_gap_eV": 2.54, "gap_type": "direct", "valence_top_at": "Γ", "conduction_bottom_at": "Γ", "least_direct_gap_eV": 2.54, "band_gap_with_spin_orbit_eV": 2.41, "least_direct_gap_with_spin_orbit_eV": 2.41}, "ground_state": {"method": "r²SCAN", "program": "dft", "energy_above_hull_meV_per_atom": 71, "band_gap_eV": 2.02, "band_gap_with_spin_orbit_eV": 1.91, "magnetic_order": "none"}, "notes_on_the_results": {"notes": ["The remaining notes are on the crystal's structure and ground state.", "The crystal lies 71 meV per atom above another structure of this formula, one from the Materials Project in space group I4/mmm."]}, "run_times": {"this_property": ["HSE06 single point, 2 runs (10 atoms): 8 s (3×3×3 k-mesh) and 10 s (4×4×4 k-mesh) on 16 vCPUs (AMD EPYC).", "HSE06+SOC single point (10 atoms, 3×3×3 k-mesh): 41 s on 16 vCPUs (AMD EPYC).", "Together these used 16 vCPU-minutes."]}}